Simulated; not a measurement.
{"formula": "C14H6Ag2N2O10U", "space_group": "P-1", "property": "effective masses", "method": {"name": "r²SCAN+rVV10 without spin–orbit coupling or phonons, as the bare bands' conductivity masses, averaged over each edge's carriers at 300 K", "program": "The DFT code and BoltzTraP2 26.3.1"}, "notes": ["A carrier's mass is the harmonic mean over directions.", "The distance to the next band is the least at one k-point, among the states within 0.1 eV of the edge.", "A density-of-states mass gives the effective density of states at 300 K, and can lie under the conductivity mass where a band isn't parabolic.", "Values are capped at 50 mₑ. A heavier mass is only rough, and the interpolation's noise can make it far too light.", "In reality an actinide's 5f bands are much changed by spin–orbit coupling and by correlation, which are left out, so the figures for any edge that is made of them are only a rough guide.", "Coordinates of k are in the reciprocal axes of the conventional cell.", "The remaining notes are on the crystal's structure and ground state.", "r²SCAN+rVV10 puts Cu's and Ag's filled d levels too high, so such a compound's gap is typically 0.6 to 1.1 eV too narrow, and can close.", "With spin–orbit coupling a gap in r²SCAN+rVV10 is usually too narrow, so it needn't be nearer the real one than the gap without."], "caution": "Some of these results are doubtful; see the notes after them.", "values": {"electron_mass_mₑ": "over 50", "electron_masses_by_direction_mₑ": {"at 9° from [1−11]": "over 50", "at 20° from [10−1]": "over 50", "at 17° from [110]": "over 50"}, "electron_density_of_states_mass_mₑ": 36, "effective_density_of_conduction_states_at_300_K_per_cm3": 5.5e+21, "conduction_bottom_at": "zone-boundary point k = (0, 0.5, 0)", "distance_to_the_next_conduction_band_eV": 0.0, "hole_mass_mₑ": 22, "hole_masses_by_direction_mₑ": {"at 2° from [1−10]": 8.0, "at 7° from [110]": "over 50", "at 6° from the normal to the ab plane": "over 50"}, "hole_density_of_states_mass_mₑ": 17, "effective_density_of_valence_states_at_300_K_per_cm3": 1.8e+21, "valence_top_at": "zone-boundary point k = (0.5, 0.5, 0)", "distance_to_the_next_valence_band_eV": 0.0}, "structure": {"cell": {"a": 8.402, "b": 9.216, "c": 11.75, "alpha": 72.8, "beta": 69.38, "gamma": 67.28}, "sites": [["Ag", "2i", 0.014, 0.3681, 0.2163], ["Ag", "2i", 0.1165, 0.1046, 0.4147], ["U", "2i", 0.3769, 0.2286, 0.6783], ["C", "2i", 0.0378, 0.2907, 0.943], ["C", "2i", 0.0871, 0.0336, 0.1001], ["C", "2i", 0.1444, 0.5619, 0.5079], ["C", "2i", 0.1425, 0.1219, 0.9841], ["C", "2i", 0.2031, 0.8853, 0.1364], ["C", "2i", 0.2618, 0.5035, 0.2899], ["C", "2i", 0.2751, 0.4696, 0.41], ["C", "2i", 0.2872, 0.8152, 0.5908], ["C", "2i", 0.3695, 0.8301, 0.0546], ["C", "2i", 0.4101, 0.1199, 0.152], ["C", "2i", 0.4097, 0.4333, 0.2007], ["C", "2i", 0.4116, 0.9249, 0.9393], ["C", "2i", 0.4351, 0.6676, 0.7657], ["C", "2i", 0.44, 0.7047, 0.6414], ["O", "2i", 0.0265, 0.6868, 0.4794], ["O", "2i", 0.093, 0.6339, 0.9844], ["O", "2i", 0.1019, 0.3466, 0.8286], ["O", "2i", 0.1324, 0.8517, 0.6602], ["O", "2i", 0.1736, 0.5056, 0.6144], ["O", "2i", 0.2734, 0.1203, 0.641], ["O", "2i", 0.2894, 0.2372, 0.1175], ["O", "2i", 0.329, 0.8635, 0.4739], ["O", "2i", 0.397, 0.0307, 0.2587], ["O", "2i", 0.4835, 0.3313, 0.7183], ["N", "2i", 0.2996, 0.0675, 0.9036], ["N", "2i", 0.4168, 0.3602, 0.445], ["H", "2i", 0.0409, 0.916, 0.8377], ["H", "2i", 0.1392, 0.5863, 0.2681], ["H", "2i", 0.166, 0.8178, 0.2289], ["H", "2i", 0.3122, 0.7152, 0.8336], ["H", "2i", 0.4035, 0.4594, 0.1059], ["H", "2i", 0.4692, 0.7189, 0.0795]], "relaxed_in": "r²SCAN+rVV10", "starting_structure": "a measured one from the Crystallography Open Database"}, "ground_state": {"method": "r²SCAN+rVV10", "program": "dft", "energy_above_hull_meV_per_atom": 204, "magnetic_order": "none"}, "notes_on_the_results": {"notes": ["The conduction band comes within 0.02 eV of its bottom at the zone-boundary point k = (0.5, 0.5, 0) too.", "Electrons, whose edge lies at the zone-boundary point k = (0, 0.5, 0): 640 mₑ at 9° from [1−11], 2100 at 20° from [10−1] and 6600 at 17° from [110], with a harmonic mean of 1400. Their band comes within 0.02 eV of that edge at the zone-boundary point k = (0.5, 0.5, 0), where the gap counts as direct. Their density-of-states mass, with all bands and valleys, is 36.1 mₑ. At the edge's own wavevector, the next band lies 0.01 eV higher. Among the states within 0.1 eV of the edge, that vertical distance falls to zero.", "Holes, whose edge lies at the zone-boundary point k = (0.5, 0.5, 0): 7.95 mₑ at 2° from [1−10], 120 at 7° from [110] and 360 at 6° from the normal to the ab plane, with a harmonic mean of 22.0. Their density-of-states mass, with all bands and valleys, is 17.2 mₑ. Two bands meet at the edge, to within 5 meV.", "The gap of these bands, 1.74 eV, is well under HSE06's with spin–orbit coupling, 3.27, so their edges may be other states than the real ones, or have other shapes.", "The remaining notes are on the crystal's structure and ground state.", "The ground state's band edges weren't searched for again with spin–orbit coupling, so its gap with that may be too wide."], "on_the_method": {"known_error": "We have no test on bands as narrow as its electrons' and holes', whose masses depend strongly on the functional, and whose real carriers often hop as small polarons."}}, "run_times": {"this_property": ["r²SCAN+rVV10 single point with band energies, 5 runs (70 atoms, 12 k-points): from 14 s (bands at 1 k-point) to 1.9 min (bands at 320 k-points) on 16 vCPUs (AMD EPYC), summing to 5.7 min.", "BoltzTraP2, band interpolation and Boltzmann transport (70 atoms, 15 bands, 141 irreducible k-points): 4 s on 4 vCPUs (AMD EPYC).", "Together these used 91 vCPU-minutes."]}}